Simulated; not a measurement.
{"formula": "NiInSe2", "space_group": "Cc", "property": "orbital make-up of the electronic states", "method": {"name": "r²SCAN, with Löwdin's projections of the states", "program": "our DFT code", "known_error": "In our tests on 61 crystals, our DFT code and VASP agreed within 0.05 eV on a centre and 1 point on a share nine times in ten, but another choice of orbitals often changes a share by 10 to 60% of itself, and typically moves a centre by 0.1 eV, or by 0.3 for an early metal's d and 0.7 for a metal's p."}, "notes": ["Our DFT code projects the states on free atoms' orbitals, made orthogonal by Löwdin's method, and our own script averages over energy, so counts and shares are approximate.", "A shell's centre is the mean energy of the middle 80% of its filled states, over all its element's atoms, and its marks are the means around their 10% and 90% points. Its count includes its share of the bonds, so a formally empty shell has one too.", "Energies are from the Fermi level, and states are counted down to −12 eV, or −17 for In 5s, In 5p and Se 4p. A shell may have gaps between its marks, so its centre is a mean and needn't be a level. Weight in a distant band can pull a mark far out, and the centre too.", "Densities of states are of both spins, and are converged to about 5%, except beside narrow peaks and in dips. Those at the Fermi level are averaged over about 0.1 eV, so beside a steep edge they take in its tail.", "The rest of the states lies in shells that aren't named, such as most elements' outer s, or in no orbital, as between the atoms. Most metals' empty p shells aren't projected on, so their neighbours' counts and shares take in part of that weight.", "These states are calculated without spin–orbit coupling, which would split In 5p and Se 4p.", "The remaining notes are on the crystal's structure and ground state.", "Without a U, r²SCAN can turn an insulating sulfide or selenide with moments into a metal, as r²SCAN did GaV₄S₈ in our tests, though most such metals had no gap in HSE06 either.", "r²SCAN can give a metal moments that are too large, or that the real one lacks, and can choose the wrong order."], "structure": {"cell": {"a": 8.3, "b": 8.072, "c": 7.026, "beta": 125.3}, "sites": [["Ni", "4a", 0, 0.1133, 0], ["In", "4a", 0.0086, 0.3777, 0.5], ["Se", "4a", 0.12, 0.1106, 0.7658], ["Se", "4a", 0.1537, 0.3475, 0.2512]], "relaxed_in": "r²SCAN", "starting_structure": "a calculated one from the Alexandria database"}, "values": {"filled_shells": {"Ni 3d": {"electrons_per_atom": 8.8, "centre_eV": -1.99, "lower_mark_eV": -4.2, "upper_mark_eV": -0.7}, "In 5s": {"electrons_per_atom": 1.1, "centre_eV": -6.63, "lower_mark_eV": -12.0, "upper_mark_eV": -1.9}, "In 5p": {"electrons_per_atom": 1.5, "centre_eV": null, "lower_mark_eV": null, "upper_mark_eV": -1.8}, "Se 4p": {"electrons_per_atom": 4.6, "centre_eV": -4.42, "lower_mark_eV": -6.6, "upper_mark_eV": -2.1}}, "states_at_the_fermi_level_per_eV_per_atom": 0.16, "mean_states_per_eV_per_atom_in_ranges_from_the_fermi_level": {"−1.5 to 0 eV": 0.64, "−0.3 to 0 eV": 0.15, "0 to 0.3 eV": 0.42, "0 to 1.5 eV": 0.39}, "shares_at_the_fermi_level_percent": {"Ni 3d": 71, "Se 4p": 14, "In 5p": 5, "In 5s": 3, "the rest": 7}, "states_at_the_fermi_level_per_eV_per_atom_of_its_element": {"Ni 3d": 0.46, "In 5s": 0.023, "In 5p": 0.03, "Se 4p": 0.046}}, "ground_state": {"method": "r²SCAN", "program": "our DFT code", "energy_above_hull_meV_per_atom": 80, "magnetic_order": "ferromagnetic"}, "notes_on_the_results": {"notes": ["Part of In 5p lies far down, among the s bands, which pull its lower mark down to −14.4 eV, and can pull its centre too, which comes out at −6.40 eV, so neither is given as a value.", "Within 1.5 eV of the Fermi level the density of states, per eV and atom and averaged over about 0.1 eV, is highest (1.37) at the lower end of that range. Within 1.5 eV of the Fermi level it is lowest (0.13) at −0.10 eV.", "The remaining notes are on the crystal's structure and ground state.", "The crystal's relaxation began in space group I-42d with 8 atoms in the primitive cell, and didn't keep that symmetry."]}, "run_times": {"this_property": ["Our DFT code, r²SCAN single point with density of states (16 atoms, 180 k-points, 800-point k-mesh for the density of states, spin-polarised): 5.8 min on 16 vCPUs (AMD EPYC)."]}}